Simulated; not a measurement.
{"formula": "LaNi12B6", "space_group": "Cmc2_1", "property": "sound speeds, the Debye temperature, and rough estimates of the thermal conductivity", "method": {"name": "Christoffel's equation for sound, starting from the crystal as relaxed in revTPSS", "program": "VASP 6.6.1", "in_general": "The elastic constants, from strained cells in the ground state's own method, give the speeds and the Debye temperature. Cahill's model gives the conductivity of a glass, and Slack's formula a rough one for the crystal, with no scattering calculated and the anharmonicity guessed from Poisson's ratio. In our test on 51 measured crystals, with r²SCAN's elastic constants, Slack's was typically off by a factor of 2.6, either way. The ground state's own program gives the stresses. Our own scripts fit the elastic constants to them, and apply the published formulas."}, "structure": {"cell": {"a": 9.485, "b": 7.317, "c": 10.947}, "sites": [["La", "4a", 0, 0.1678, -0.0008], ["Ni", "4a", 0, 0.2218, 0.4003], ["Ni", "4a", 0, 0.4322, 0.5829], ["Ni", "8b", 0.1333, 0.0106, 0.2463], ["Ni", "8b", 0.1324, 0.3287, 0.7632], ["Ni", "8b", 0.1327, 0.3407, 0.2245], ["Ni", "8b", 0.1823, 0.1886, 0.5624], ["Ni", "8b", 0.1907, 0.4658, 0.432], ["B", "4a", 0, 0.1649, 0.6641], ["B", "4a", 0, 0.4853, 0.3391], ["B", "8b", 0.2071, 0.1939, 0.3777], ["B", "8b", 0.2154, 0.4611, 0.614]], "relaxed_in": "revTPSS", "starting_structure": "a measured one from the Crystallography Open Database"}, "values": {"longitudinal_sound_speed_of_a_polycrystal_in_km/s": null, "shear_sound_speed_of_a_polycrystal_in_km/s": null, "Debye_mean_of_the_sound_speeds_in_km/s": null, "highest_sound_speed_in_any_direction_in_km/s": null, "lowest_sound_speed_in_any_direction_in_km/s": null, "acoustic_impedance_of_a_polycrystal_in_MRayl": null, "Debye_temperature_from_the_elastic_constants_in_K": null, "least_lattice_thermal_conductivity_at_300_K_by_Cahill's_model_in_W/(m_K)": null, "lattice_thermal_conductivity_at_300_K_by_Slack's_formula_in_W/(m_K)": null}, "notes_on_the_results": {"notes": ["Sound, from the elastic constants by VASP's revTPSS: not settled, since a strained cell's calculation failed."]}, "run_times": {"this_calculation": ["The learned potential PET-OMat, finite-difference Hessian to precondition DFT's relaxation (38 atoms): 22 s on 4 vCPUs (Intel Xeon).", "VASP, revTPSS relaxation in a fixed cell for the elastic constants, unfinished (38 atoms, 600 k-points): 5.0 h on 32 vCPUs (AMD EPYC).", "Together these used 160 vCPU-hours."]}}